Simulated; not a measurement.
{"film": "amorphous InGaZnO₄ of low density (5.53 g/cm³)", "defect": "one added H", "series": "Added H atoms in amorphous InGaZnO₄ of low density (5.53 g/cm³), from site to site", "method": "Plane-wave PAW DFT in our DFT code, at the one k-point (¼, ¼, ¼) and at the film's own fixed lattice. r²SCAN found the structures, with the middle of a smooth cutoff at 330 eV in the searches and then at 540 eV. HSE06, DD-PBE0 and HISS are single points at those structures, at 510 eV. DD-PBE0 has 1/ε∞ = 0.292 of exact exchange, by the film's calculated ε∞, and HISS is a double range-separated hybrid. An even number of electrons was relaxed without spin, and then tested for a lower magnetic state in r²SCAN, but in the hybrids only at saddles with a narrow gap. \"HSE06, relaxed\" is no single point, but has each structure converged again in HSE06. At each charge DFT relaxed starting structures about the site, and for a full shell that stayed there a learned potential proposed more. The lowest form at the site was taken, which needn't be the lowest in the cell. Where hops were searched, it then settled, step by step, into any lower minimum that it reaches with its electrons kept, either over less than 0.2 eV or, if that minimum is no hop away, by a way no higher than its lowest hop. Values are for the settled form unless they say otherwise. H was searched throughout one sphere, of radius 3.5 Å about an O, so its forms lie at different places. At +1 it's a hydroxyl. At −1 it was searched as H⁻ on metal, and separately as a hydroxyl beside two electrons that metals trap within 4.2 Å of the H, and a level takes the lower of those in each method unless it says otherwise. That second search mostly began by drawing two metals together as the O between them made way. It had no learned potential, hops or settling, so how fast its form arises is unknown, and charge 0 wasn't started from it. A hop moves an O or H by over 1.5 Å to another site, or changes what an H is bonded to. It keeps any trapped electrons at every minimum and saddle on its way, and in r²SCAN has a barrier back of at least 0.15 eV. Its barrier is r²SCAN's highest saddle over the start, with no zero-point energy or correction for images. Where it has several, those within 0.1 eV of that one were tested too, and some lower ones, as where its prefactor is large. Its rate adds the waiting time over any of them that lengthens the wait by a quarter or more in some method. An untested one may still be the slowest. A rate is along that one way, and counts no time in any minimum but the start. A hop's end may fall further. A single hop may be undone, so these aren't the activation energies of diffusion. Climbing-image nudged elastic bands (NEBs) ran towards the likeliest neighbouring minima. A saddle was sought at each hump, and any that converged was relaxed down both sides, until saddles, or NEBs with no hump, joined the two ends, or a few rounds had run. The lowest hops found are given, with each sort of end in turn. Rates are from harmonic transition-state theory with quantum modes and no thermal expansion, times Skodje and Truhlar's tunnelling factor for a parabolic barrier. A prefactor is one saddle's rate divided by exp(−barrier/kT), so it includes the zero-point energy, which the barrier leaves out. Every method's rate has r²SCAN's prefactor, in which any other mode within 15 cm⁻¹ of zero counts as 15. The modes are the whole cell's, at the lower cutoff. Structures and charges are r²SCAN's. In, Ga and Zn count as bonded to O within 2.65, 2.35 and 2.5 Å, and to H within 2.45, 2.2 and 2.25. A bond to O is broken or made if it passes that by 0.15 Å on both sides. Coordinates are in Å from the O, the vacant site, the H or the middle of two H.", "film's_making": "The film is modelled by 8 cubic, periodic and stoichiometric cells of 168 atoms, with no surface and no hydrogen of their own. A learned potential cooled each from a melt, at 10 K/ps from 1,900 to 700 K, in a swollen box that it then released, which left it less dense, with wider voids. r²SCAN relaxed the cells to zero pressure, though a cube keeps a shear stress of about 1 GPa, and aged them: it put a vacancy (neutral, and +2) or a proton at each O, or a hydride beside each metal atom, relaxed, undid that and relaxed again, and kept any form that was over 0.04 eV lower with no O–O or metal–metal bond. A wider search can still find lower ones. A sputtered or ALD film isn't made so, and its structure may differ.", "known_errors": "At 34 sites r²SCAN's search was repeated with twice the effort and another seed. Of their 50 lowest barriers, 37 stayed within 0.05 eV. The rest moved by a median of 24%, and three several-fold, mostly as the defect began in another form. At the full cutoff and with opposite finite differences, 12 hops' r²SCAN prefactors moved by 0.08 of a decade (root mean square; 20%), but the harmonic approximation itself wasn't tested. Converged again in cells eight times as large, in r²SCAN at the lower cutoff, 61 barriers moved by 0.10 eV (root mean square; 12% of their mean), and most where the defect rearranges the film widely. Nine more had saddles whose filled level lay over r²SCAN's conduction edge or within 0.3 eV of it, and at least four of those ionised. Even with their electrons kept at the defect, the nine fell by 25% on average (17% in HSE06 at those structures), and two by over 75%. At the same structures, 31 r²SCAN barriers differed in VASP by 0.05 eV (root mean square; 6%). Against the RPA at the same structures, 36 barriers of defects with H were on average 12% lower in r²SCAN, and 7 to 8% in HSE06 and DD-PBE0, while HISS's scattered by 12%. For 24 of bare vacancies, the root mean square difference was 5% in HSE06 and DD-PBE0, 10% in r²SCAN and 14% in HISS. ", "lab_check": "We found no measurement of single hops in a film, or of H⁻'s, so only H⁺'s long-range diffusion was tested. For H⁺ in crystalline In₂O₃, HSE06's diffusivity at 450 °C was 6 times the measured one, within our bar of 30 times, but its activation energy was 44% (0.21 eV) too high, which misses our bar of 25%. In amorphous InGaZnO₄, HSE06's diffusivity (a geometric mean of eight cells) was off from four measured ones by a factor of 12 (from the logarithms' root mean square), within the bar of 30, being about 12 times too low at 100 °C and 19 times too high at 400. Its activation energy was 54% (0.44 eV) over the slope through those four, which misses the bar of 25%, and the other methods' were 46 to 68% over. The search was widened after the first comparison, in which HSE06 had a factor of 14 and 61%. The four are from one study, by way of a later paper's figure, of films rich in H whose ratio we took to be 1:1:1, and don't lie on one line: deuterium's slope up to 200 °C is 0.89 eV, and H's from 300 °C is 1.29. In crystalline ZnO, where we set no bar as measured slopes disagree, HSE06's diffusivity at 300 °C was about 85 times two measured ones, which traps may lower. Models of films' anneals and transistors' drift that were built on like calculations have missed their tests against measurements.", "cell": {"atoms": "In24 Ga24 Zn24 O96", "side_Å": 13.27, "film's_density_g/cm³": 5.53}, "site": "cell 6, site 78, an O that was chosen at random, apart from its cell's others", "charges": [{"charge": "+1", "start": {"hydrogen_is": "a hydroxyl", "hydrogen": [{"nearest_O_Å": 0.989, "next_O_Å": 1.68, "between_those_O_Å": 2.63, "nearest_O's_metals": "Ga at 1.91 Å (4 O), In at 2.08 Å (5 O)", "Bader_charge_e": 0.63}]}, "search": "12 relaxations at neighbouring places, 20 NEBs and 25 saddles", "hops": [{"hop": "the proton moves to another O", "saddles_on_the_way": 2, "H_moves_Å": [3.09], "film's_change": {"furthest_move": "Ga by 0.54 Å", "move_over_0.5_Å": "1 Ga", "bonds_made": "1 Ga–O"}, "saddle": {"its_unstable_mode_moves_most": "H", "hydrogen": [{"nearest_O_Å": 1.216, "next_O_Å": 1.23, "between_those_O_Å": 2.41, "nearest_O's_metals": "Ga at 1.84 Å (4 O), In at 2.09 Å (4 O)", "Bader_charge_e": 0.63}], "atoms_within_3.5_Å_of_the_moving_H_xyz": "H 0.00 0.00 0.00; O -0.10 -1.02 -0.65; O 0.02 1.20 0.27; Ga -0.16 -0.07 -2.22; In -1.78 2.09 -0.06; Ga 0.87 1.97 1.74; In 1.58 -2.25 -0.38; O 2.19 -1.28 1.28; O 1.42 0.81 -2.45; O -1.51 1.15 -2.41; O -0.04 1.20 3.11", "imaginary_wavenumber_cm⁻¹": 792}, "end": {"hydrogen_is": "a hydroxyl", "hydrogen": [{"nearest_O_Å": 0.969, "next_O_Å": 2.58, "between_those_O_Å": 2.81, "nearest_O's_metals": "Ga at 1.99 Å (5 O), In at 2.30 Å (4 O), In at 2.32 Å (5 O)", "Bader_charge_e": 0.61}]}, "end_over_the_start_eV": {"r²SCAN": 0.16, "HSE06": 0.23, "DD-PBE0": 0.26, "HISS": 0.3, "HSE06, relaxed": 0.23}, "barrier_eV": {"r²SCAN": 0.54, "HSE06": 0.53, "DD-PBE0": 0.54, "HISS": 0.55, "HSE06, relaxed": 0.52}, "barrier's_range_across_methods": {"eV": 0.03, "percent_of_their_mean": 5}, "repeats": [{"method": "Exact exchange with RPA correlation in our DFT code, on r²SCAN's orbitals, with a screening cutoff of 200 eV and at the same k-point and structures. The program warns of so coarse a mesh, but in one InGaZnO₄ cell a 2×2×2 one moved a level and two barriers by under 0.01 eV (about 1% of a barrier).", "barrier_eV": 0.59}], "zero-point_change_eV": -0.12, "rates": {"100 °C": {"prefactor_THz": 670.0, "log10_of_the_rate_per_second": {"r²SCAN": 7.6, "HSE06": 7.7, "DD-PBE0": 7.6, "HISS": 7.4, "HSE06, relaxed": 7.8}, "range_in_decades": 0.4, "H's_rate_over_D's": 4.2}, "250 °C": {"prefactor_THz": 230.0, "log10_of_the_rate_per_second": {"r²SCAN": 9.2, "HSE06": 9.3, "DD-PBE0": 9.2, "HISS": 9.1, "HSE06, relaxed": 9.3}, "range_in_decades": 0.3, "H's_rate_over_D's": 2.7}, "400 °C": {"prefactor_THz": 130.0, "log10_of_the_rate_per_second": {"r²SCAN": 10.1, "HSE06": 10.2, "DD-PBE0": 10.1, "HISS": 10.0, "HSE06, relaxed": 10.2}, "range_in_decades": 0.2, "H's_rate_over_D's": 2.2}}}, {"hop": "the proton moves to another O", "saddles_on_the_way": 2, "H_moves_Å": [2.75], "film's_change": {"furthest_move": "Ga by 0.64 Å", "move_over_0.5_Å": "1 Ga", "bonds_made": "1 In–O and 1 Ga–O"}, "saddle": {"its_unstable_mode_moves_most": "H", "hydrogen": [{"nearest_O_Å": 1.23, "next_O_Å": 1.3, "between_those_O_Å": 2.51, "nearest_O's_metals": "Zn at 2.07 Å (4 O), In at 2.12 Å (4 O), In at 2.22 Å (6 O)", "Bader_charge_e": 0.62}], "atoms_within_3.5_Å_of_the_moving_H_xyz": "H 0.00 0.00 0.00; O 0.86 -0.82 0.30; O -0.68 1.06 -0.31; Ga 0.06 2.12 1.07; O -1.15 -1.54 -1.78; In 0.74 -2.27 -1.25; In 2.74 0.23 0.83; O -0.86 1.38 2.46; Zn 1.02 -1.88 2.07; Ga -0.92 -0.05 -2.86; O 1.89 2.21 0.76; O 0.62 0.91 -2.96; O 1.64 -0.05 2.83; In -2.51 2.01 -0.76", "imaginary_wavenumber_cm⁻¹": 1218}, "end": {"hydrogen_is": "a hydroxyl", "hydrogen": [{"nearest_O_Å": 0.975, "next_O_Å": 2.39, "between_those_O_Å": 2.87, "nearest_O's_metals": "Zn at 2.06 Å (4 O), In at 2.20 Å (5 O), In at 2.24 Å (6 O)", "Bader_charge_e": 0.6}]}, "end_over_the_start_eV": {"r²SCAN": 0.26, "HSE06": 0.31, "DD-PBE0": 0.32, "HISS": 0.34, "HSE06, relaxed": 0.31}, "barrier_eV": {"r²SCAN": 0.81, "HSE06": 0.92, "DD-PBE0": 0.97, "HISS": 1.1, "HSE06, relaxed": 0.92}, "barrier's_range_across_methods": {"eV": 0.29, "percent_of_their_mean": 31}, "zero-point_change_eV": -0.17, "rates": {"100 °C": {"prefactor_THz": 4000.0, "log10_of_the_rate_per_second": {"r²SCAN": 4.7, "HSE06": 3.2, "DD-PBE0": 2.5, "HISS": 0.8, "HSE06, relaxed": 3.2}, "range_in_decades": 3.9, "H's_rate_over_D's": 7.0}, "250 °C": {"prefactor_THz": 610.0, "log10_of_the_rate_per_second": {"r²SCAN": 7.0, "HSE06": 5.9, "DD-PBE0": 5.4, "HISS": 4.2, "HSE06, relaxed": 5.9}, "range_in_decades": 2.8, "H's_rate_over_D's": 3.4}, "400 °C": {"prefactor_THz": 260.0, "log10_of_the_rate_per_second": {"r²SCAN": 8.4, "HSE06": 7.5, "DD-PBE0": 7.1, "HISS": 6.2, "HSE06, relaxed": 7.5}, "range_in_decades": 2.2, "H's_rate_over_D's": 2.5}}}, {"hop": "the proton moves to another O", "saddles_on_the_way": 2, "H_moves_Å": [3.04], "film's_change": {"furthest_move": "O by 0.52 Å", "move_over_0.5_Å": "1 O and 1 Ga", "bonds_made": "1 Ga–O"}, "saddle": {"its_unstable_mode_moves_most": "H", "hydrogen": [{"nearest_O_Å": 1.212, "next_O_Å": 1.29, "between_those_O_Å": 2.35, "nearest_O's_metals": "Ga at 1.92 Å (4 O), Ga at 1.98 Å (5 O), Zn at 2.14 Å (5 O)", "Bader_charge_e": 0.6}], "atoms_within_3.5_Å_of_the_moving_H_xyz": "H 0.00 0.00 0.00; O 0.21 0.32 1.15; O 0.17 0.47 -1.19; Ga 1.24 1.49 0.02; Zn -1.86 0.43 1.65; In -1.53 1.53 -1.67; Ga 0.77 -0.65 2.78; O 2.44 -1.82 -0.32; O -2.30 2.01 0.37; O 0.05 -2.18 -2.48; O 0.77 3.24 -0.06; O 3.05 1.51 -0.13; O -3.25 -0.70 0.98; O -1.16 -0.72 3.19; O 2.66 -0.61 2.16", "imaginary_wavenumber_cm⁻¹": 1267}, "end": {"hydrogen_is": "a hydroxyl", "hydrogen": [{"nearest_O_Å": 0.974, "next_O_Å": 2.37, "between_those_O_Å": 2.71, "nearest_O's_metals": "Ga at 1.96 Å (4 O), Ga at 2.08 Å (5 O), Zn at 2.27 Å (5 O)", "Bader_charge_e": 0.6}]}, "end_over_the_start_eV": {"r²SCAN": 0.27, "HSE06": 0.3, "DD-PBE0": 0.32, "HISS": 0.38, "HSE06, relaxed": 0.31}, "barrier_eV": {"r²SCAN": 0.87, "HSE06": 0.91, "DD-PBE0": 0.95, "HISS": 1.07, "HSE06, relaxed": 0.91}, "barrier's_range_across_methods": {"eV": 0.2, "percent_of_their_mean": 21}, "zero-point_change_eV": -0.13, "rates": {"100 °C": {"prefactor_THz": 910.0, "log10_of_the_rate_per_second": {"r²SCAN": 3.3, "HSE06": 2.7, "DD-PBE0": 2.1, "HISS": 0.5, "HSE06, relaxed": 2.7}, "range_in_decades": 2.7, "H's_rate_over_D's": 6.5}, "250 °C": {"prefactor_THz": 170.0, "log10_of_the_rate_per_second": {"r²SCAN": 5.9, "HSE06": 5.5, "DD-PBE0": 5.0, "HISS": 3.9, "HSE06, relaxed": 5.5}, "range_in_decades": 1.9, "H's_rate_over_D's": 3.2}, "400 °C": {"prefactor_THz": 82.0, "log10_of_the_rate_per_second": {"r²SCAN": 7.4, "HSE06": 7.1, "DD-PBE0": 6.8, "HISS": 5.9, "HSE06, relaxed": 7.1}, "range_in_decades": 1.5, "H's_rate_over_D's": 2.4}}}]}, {"charge": "−1", "start": {"hydrogen_is": "H on metal", "hydrogen": [{"nearest_O_Å": 2.346, "its_metals": "Ga at 1.53 Å (3 O)", "Bader_charge_e": -0.38}]}, "search": "43 relaxations at neighbouring places, 26 NEBs and 32 saddles", "ionising": "It can give electrons to the conduction band, as it becomes a hydroxyl. In r²SCAN the lowest such way found has its top 1.03 eV over the start. That is only an upper bound, and has no rate, since the band lies well over its true edge at this k-point.", "hops": [{"hop": "H moves among the metals", "saddles_on_the_way": 1, "H_moves_Å": [2.11], "film's_change": {"furthest_move": "Ga by 1.64 Å", "move_over_0.5_Å": "1 Ga and 2 O", "bonds_made": "2 Ga–O"}, "saddle": {"its_unstable_mode_moves_most": "Ga", "hydrogen": [{"nearest_O_Å": 2.373, "its_metals": "Ga at 1.81 Å (3 O), In at 1.90 Å (5 O)", "Bader_charge_e": -0.45}], "atoms_within_3.5_Å_of_the_moving_H_xyz": "H 0.00 0.00 0.00; Ga -1.24 -1.32 -0.15; In 1.39 -0.82 1.01; O -0.54 -1.68 1.59; O 1.25 1.31 -1.56; O -0.82 -1.26 -1.90; O -0.35 2.78 0.59; Ga 0.04 2.62 -1.26; O 1.97 1.00 2.03; In 0.50 0.06 -3.00; O 3.09 -0.46 -0.35; O -2.93 -1.14 0.64; Ga 0.97 2.54 1.88; O 2.07 -2.77 0.38", "imaginary_wavenumber_cm⁻¹": 83}, "end": {"hydrogen_is": "H on metal", "hydrogen": [{"nearest_O_Å": 2.386, "its_metals": "In at 1.74 Å (5 O)", "Bader_charge_e": -0.36}]}, "end_over_the_start_eV": {"r²SCAN": 0.46, "HSE06": 0.49, "DD-PBE0": 0.51, "HISS": 0.62, "HSE06, relaxed": 0.5}, "barrier_eV": {"r²SCAN": 0.85, "HSE06": 0.84, "DD-PBE0": 0.85, "HISS": 0.91, "HSE06, relaxed": 0.85}, "barrier's_range_across_methods": {"eV": 0.06, "percent_of_their_mean": 8}, "repeats": [{"method": "Exact exchange with RPA correlation in our DFT code, on r²SCAN's orbitals, with a screening cutoff of 200 eV and at the same k-point and structures. The program warns of so coarse a mesh, but in one InGaZnO₄ cell a 2×2×2 one moved a level and two barriers by under 0.01 eV (about 1% of a barrier).", "barrier_eV": 0.85}], "zero-point_change_eV": -0.02, "rates": {"100 °C": {"prefactor_THz": 3.8, "log10_of_the_rate_per_second": {"r²SCAN": 1.1, "HSE06": 1.2, "DD-PBE0": 1.2, "HISS": 0.3, "HSE06, relaxed": 1.1}, "range_in_decades": 0.9, "H's_rate_over_D's": 1.3}, "250 °C": {"prefactor_THz": 3.1, "log10_of_the_rate_per_second": {"r²SCAN": 4.3, "HSE06": 4.4, "DD-PBE0": 4.4, "HISS": 3.8, "HSE06, relaxed": 4.3}, "range_in_decades": 0.6, "H's_rate_over_D's": 1.2}, "400 °C": {"prefactor_THz": 2.8, "log10_of_the_rate_per_second": {"r²SCAN": 6.1, "HSE06": 6.1, "DD-PBE0": 6.1, "HISS": 5.7, "HSE06, relaxed": 6.1}, "range_in_decades": 0.5, "H's_rate_over_D's": 1.1}}}, {"hop": "H moves among the metals", "saddles_on_the_way": 2, "H_moves_Å": [2.51], "film's_change": {"furthest_move": "Ga by 1.62 Å", "move_over_0.5_Å": "1 Ga and 1 O", "bonds_made": "2 Ga–O"}, "saddle": {"its_unstable_mode_moves_most": "H", "hydrogen": [{"nearest_O_Å": 2.478, "its_metals": "In at 1.85 Å (4 O), Ga at 2.14 Å (5 O)", "Bader_charge_e": -0.45}], "atoms_within_3.5_Å_of_the_moving_H_xyz": "H 0.00 0.00 0.00; In -1.77 -0.12 0.51; Ga 0.65 -2.04 0.02; O -0.86 -1.97 1.23; O -2.03 1.29 -1.06; O 1.70 -1.39 1.55; O 1.65 -1.55 -1.46; O 0.73 2.32 -1.71; Ga -2.08 -0.06 -2.30; Ga 0.21 -1.59 2.70; O -2.75 -1.34 -1.10; Zn -1.06 2.91 -1.05; Ga 2.30 2.40 -0.76; O 1.91 2.64 1.08; O -0.59 -3.12 -1.32", "imaginary_wavenumber_cm⁻¹": 169}, "end": {"hydrogen_is": "H on metal", "hydrogen": [{"nearest_O_Å": 2.749, "its_metals": "In at 1.77 Å (5 O)", "Bader_charge_e": -0.42}]}, "end_over_the_start_eV": {"r²SCAN": -0.31, "HSE06": -0.23, "DD-PBE0": -0.2, "HISS": -0.08, "HSE06, relaxed": -0.23}, "barrier_eV": {"r²SCAN": 0.85, "HSE06": 0.95, "DD-PBE0": 1.01, "HISS": 1.22, "HSE06, relaxed": 0.95}, "barrier's_range_across_methods": {"eV": 0.37, "percent_of_their_mean": 37}, "zero-point_change_eV": -0.1, "rates": {"100 °C": {"prefactor_THz": 130.0, "log10_of_the_rate_per_second": {"r²SCAN": 2.6, "HSE06": 1.3, "DD-PBE0": 0.4, "HISS": -2.4, "HSE06, relaxed": 1.3}, "range_in_decades": 4.9, "H's_rate_over_D's": 1.6}, "250 °C": {"prefactor_THz": 69.0, "log10_of_the_rate_per_second": {"r²SCAN": 5.6, "HSE06": 4.7, "DD-PBE0": 4.1, "HISS": 2.1, "HSE06, relaxed": 4.7}, "range_in_decades": 3.5, "H's_rate_over_D's": 1.4}, "400 °C": {"prefactor_THz": 51.0, "log10_of_the_rate_per_second": {"r²SCAN": 7.3, "HSE06": 6.6, "DD-PBE0": 6.1, "HISS": 4.6, "HSE06, relaxed": 6.6}, "range_in_decades": 2.7, "H's_rate_over_D's": 1.3}}}]}], "note_on_the_runs": "A run of rough relaxations has up to four, with the time of all and the steps of the longest.", "run_times": ["rough r²SCAN relaxations of a search, in our DFT code, 15 runs (169 atoms): 107 to 525 s each on 8 vCPUs (AMD EPYC).", "rough r²SCAN bands, with their saddles and descents, in our DFT code, 46 runs (169 atoms): 224 to 3,563 s each on 8 vCPUs (AMD EPYC, Intel Xeon).", "r²SCAN saddle search and single point, in our DFT code, 6 runs (169 atoms): 275 to 414 s each on 8 vCPUs (AMD EPYC).", "single points in HSE06, DD-PBE0, HISS, with the search for lower states, in our DFT code, 9 runs (169 atoms): 39 to 64 s each on one H200.", "HSE06 saddle search and single point, in our DFT code, 5 runs (169 atoms): 30 to 37 s each on one H200.", "r²SCAN relaxation and single point, in our DFT code, 5 runs (169 atoms): 207 to 358 s each on 8 vCPUs (AMD EPYC).", "HSE06 relaxation and single point, in our DFT code, 5 runs (169 atoms): 21 to 32 s each on one H200.", "the whole cell's rough r²SCAN force constants, by finite differences, in our DFT code, 7 runs (169 atoms): 174 to 247 s each on one H200.", "single point with r²SCAN, then the RPA, in our DFT code, 3 runs (169 atoms): 100 to 117 s each on one H200.", "single points in HSE06, DD-PBE0, HISS, with the search for lower states, in our DFT code (169 atoms): 58 s on one H100.", "single point with r²SCAN, then the RPA, in our DFT code (169 atoms): 311 s on one H100."]}